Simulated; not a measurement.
{"formula": "CdSnP2", "space_group": "I-42d", "property": "the electronic and static permittivities, Born charges and optical vibrations at Γ", "method": {"name": "the dielectric response, starting from the crystal as relaxed in r²SCANh", "program": "our DFT code", "run_in": "r²SCANh", "by_quantity": ["birefringence: r²SCANh, of the electrons alone, at long wavelengths; in size", "refractive index: r²SCANh, of the electrons alone, at long wavelengths"], "in_general": "Perturbation theory gives the electronic permittivity and, except in most magnets, the Born charges. Where it can't take the ground state's functional, another stands in. Harmonic vibrations give the ions' part. Against measurements, r²SCAN's electronic permittivity was typically 5% off (HSE06's 2%), at worst 31% high or 66% low, and the top frequency 3%. Across 120 crystals, r²SCAN's static permittivity was typically 4% off below 20, and 21% above. Our DFT code gives the electrons' response and force constants. A repeat uses VASP. Our own scripts take slopes where runs give only forces or Berry phases, impose symmetry and sum rules, find the modes, and apply Gonze and Lee's formulas.", "caveats": ["Our DFT code calculated the response to a field and the vibrations at Γ by perturbation theory in r²SCANh, for the relaxed crystal. The force constants come from a coarser k-mesh than usual, and are corrected by the change that r²SCAN shows between the two. The field's k-mesh was a little too coarse. So the response is corrected by two thirds of the change that r²SCAN shows from that mesh to a converged one, since HSE06's electronic permittivity changed by about that share in our tests."]}, "structure": {"cell": {"a": 5.922, "c": 11.564}, "sites": [["Cd", "4a", 0, 0, 0], ["Sn", "4b", 0, 0, 0.5], ["P", "8d", 0.2585, 0.25, 0.125]], "relaxed_in": "r²SCANh", "starting_structure": "a calculated one from the Materials Project"}, "values": {"electronic_permittivity": 9.8, "static_permittivity": 12.5, "refractive_index": 3.13, "birefringence": 0.038, "lowest_optical_vibration_at_Γ_in_cm⁻¹": 61, "highest_vibration_at_Γ_without_the_longitudinal_shift_in_cm⁻¹": 353, "highest_vibration_at_Γ_with_the_longitudinal_shift_in_cm⁻¹": 364}, "notes_on_the_results": {"notes": ["Our DFT code calculated the response to a field and the vibrations at Γ by perturbation theory in r²SCANh, for the relaxed crystal. The force constants come from a coarser k-mesh than usual, and are corrected by the change that r²SCAN shows between the two. The field's k-mesh was a little too coarse. So the response is corrected by two thirds of the change that r²SCAN shows from that mesh to a converged one, since HSE06's electronic permittivity changed by about that share in our tests. Uncorrected, its mean is 9.52.", "Electronic permittivity ε∞, with the ions held: 9.72 in the plane of a and b and 9.95 along c, with a mean of 9.80. Well below the gap and above the vibrations, the mean gives a refractive index of 3.130, and the birefringence is 0.038, with the higher index for a field along c.", "Born charges in e, as means over directions: Cd +2.08, Sn +2.67, P −2.38.", "Static permittivity, with the ions free and the cell held: 12.4 in the plane of a and b and 12.6 along c, with a mean of 12.5. Of the 2.70 that the ions add to the mean, 0.80 comes from the vibration at 312 cm⁻¹ (kinetic energy 79% P and 18% Sn), 0.74 from that at 276 cm⁻¹ (82% P and 11% Cd) and 0.64 from that at 278 cm⁻¹ (86% P and 12% Cd). The lowest vibration that adds 0.1 or more is at 148 cm⁻¹ (51% Sn and 45% Cd), and adds 0.15. The polar vibrations' mean frequency, weighted by what each adds and taken over inverse squares, is 272 cm⁻¹. That leaves out those under 148 cm⁻¹, which together add only 0.05.", "Optical vibrations at Γ, without the longitudinal shift, in cm⁻¹: 61* (×2), 77*, 79, 97* (×2), 148* (×2), 176, 276*, 278* (×2), 287, 301, 312* (×2), 333, 341, 341* (×2), 353*. Those marked * are infrared-active. The lowest one's kinetic energy is 73% Cd, 15% Sn and 12% P, and the highest one's 88% P and 12% Sn. With the field that a long polar wave brings, the highest frequency in any direction is 364 cm⁻¹."]}, "run_times": {"this_calculation": ["Our DFT code, r²SCANh DFPT Γ-point phonons with their ground state (8 atoms, 32 k-points): 12 min on 16 vCPUs (Intel Xeon).", "Our DFT code, r²SCAN DFPT Γ-point phonons with their ground state (8 atoms, 32 k-points): 1.7 min on 4 vCPUs (AMD EPYC).", "Our DFT code, r²SCAN DFPT Γ-point phonons with their ground state (8 atoms, 147 k-points): 75 s on 16 vCPUs (AMD EPYC).", "Our DFT code, r²SCANh single point (8 atoms, 36 k-points): 24 s on 16 vCPUs (AMD EPYC).", "Our DFT code, r²SCANh DFPT permittivity and Born charges with their ground state (8 atoms, 36 k-points): 4.6 min on 16 vCPUs (AMD EPYC).", "Our DFT code, r²SCANh DFPT permittivity and Born charges with their ground state (8 atoms, 147 k-points): 8.3 min on 32 vCPUs (AMD EPYC).", "Our DFT code, r²SCAN DFPT permittivity and Born charges with their ground state (8 atoms, 36 k-points): 66 s on 4 vCPUs (AMD EPYC).", "Our DFT code, r²SCAN DFPT permittivity and Born charges with their ground state, 3 runs (8 atoms): from 79 s (147 k-points) to 23 min (432 k-points, 1,512-point non-uniform k-mesh for the field's response in a reduced basis) on 16 vCPUs, summing to 26 min.", "Together these used 16 vCPU-hours."]}}